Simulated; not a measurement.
{"title": "HF splitting its H–F bond, from starts over AlF and O, on fluorinated α-Al₂O₃(0001), with 5.1 terminal F and 5.1 bridging F per nm², at site 2", "sort": "a cation's further halogenation", "process": "chemical etching, by neutral molecules or atoms in a vacuum, with no ions, light or solvent", "equation": "*AlF + *O + HF(g) → *AlF–F + *O–H", "notation": "A star marks an atom that is bound to the rest of the solid, a dot a dangling bond, and (g) one molecule or atom in the gas. A cation is written with every halogen that touches it, shared ones included, and without its other anions, so that isn't its valence.", "surface": "fluorinated α-Al₂O₃(0001), with 5.1 terminal F and 5.1 bridging F per nm².", "molecules": ["HF, hydrogen fluoride"], "series": [{"series": "A molecule parts over two of the surface's atoms (the proton's relay: none; the surface: fluorinated α-Al₂O₃(0001), with 5.1 terminal F and 5.1 bridging F per nm²; the site: 2; the cation's halogens: F; the atoms to which its halves are drawn: Al and O)", "what_changes": "the etchant", "here": "HF"}, {"series": "A molecule parts over two of the surface's atoms (the etchant: HF; the surface: fluorinated α-Al₂O₃(0001), with 5.1 terminal F and 5.1 bridging F per nm²; the site: 2; the cation's halogens: F; the atoms to which its halves are drawn: Al and O)", "what_changes": "the proton's relay", "here": "none"}, {"series": "A molecule parts over two of the surface's atoms (the etchant: HF; the proton's relay: none; the cation's halogens: F; the atoms to which its halves are drawn: a cation and O)", "what_changes": "the surface and its site", "here": "fluorinated α-Al₂O₃(0001), with 5.1 terminal F and 5.1 bridging F per nm²; site 2, Al and O"}], "method": {"slab": "The slab was cut from the bulk crystal, with 4 Al–O₃–Al layers, of which the lowest is held. Some of the top layer's O were each exchanged for two F, at places that were sought with the learned potential PET-MAD and ranked in r²SCAN+rVV10. Its back has the same ending, which is held too. For this record DFT relaxed all but the 42 held atoms of the slab's 154 (Al₅₆O₇₀F₂₈), in a periodic cell of 12.58 by 12.58 Å at 120° (1.37 nm²) that is 25 Å high. The cell's sides and the held atoms' places were set beforehand, with our DFT code, another plane-wave PAW code.", "dft": "Plane-wave PAW DFT in VASP 6.6.1, with a cutoff of 500 eV, the Γ point alone, Gaussian smearing of 0.01 eV and a dipole correction. Each gas is one molecule in a box, at the same cutoff. The PAW datasets are VASP's Al, F_GW_new, H_GW and O_GW_new, whose projectors are applied in real space on slabs. Structures were converged on r²SCAN+rVV10's own forces, to 0.03 eV/Å unless a doubt says otherwise, by our optimiser, in which a learned potential only chooses the next point. Each energy is then a single point from a fresh start, with its total moment held at a whole number. Where a closed shell on a slab had orbitals that polarise easily, or a narrow gap, a start with opposed moments was tried too, and a triplet if that won, if the gap was narrow or, in r²SCAN+rVV10, if one atom had filled and empty levels close together. A molecule with a small gap was tried at other total moments. Other methods began from r²SCAN+rVV10's moments, and on a slab kept an open shell's total. The lowest state is given, and that search can miss a lower one. The values in HSE06-D3(BJ), rev-vdW-DF2 and RPBE are such single points on r²SCAN+rVV10's structures, and not those methods' own minima or saddles. RPBE has no dispersion term, so can put a state that dispersion binds, as it does a large adsorbed molecule, far too high. Short launches in RPBE start each run, seed its spins, and print the charges of r²SCAN+rVV10's orbitals, which they then hold still. Their energies and forces, of which VASP can warn, aren't used. HSE06's exact exchange is on VASP's coarser grid (PRECFOCK = Fast), which by an estimate puts about 1% of such cases off by 0.02 to 0.05 eV, or over 10% of a small value.", "search": "Paths were searched with the potential PET-MAD (PET-MAD-S 1.6, learned from r²SCAN without spin), with D3(BJ) added. From 5 choices of reacting atoms it relaxed 107 poses with the bonds half made, tried to climb from 16 of them to saddles, and drove the bonds from 26 other starts, and found 23 paths, repeats included. 3 of the lowest paths were then tried in DFT. The record gives one that runs downhill from the gas if there is one, and otherwise the lowest, preferring those without side reactions. Each saddle has a negative curvature in DFT, and was followed down on both sides. A lower path, or another reaction altogether, may exist. Any barrier between the gas and the path's start wasn't searched for in DFT. Beside those counts, a second search from 31 new starts, with another learned potential, offered DFT no further path.", "zero_point_terms": "They are harmonic, from the vibrations of 11 atoms at and around the reacting bonds, with all the others held. DFT's are from central differences of 0.03 Å, which soften the turning of an X–H, so that a free H₂'s or HF's reads up to about 200i cm⁻¹. "}, "known_errors": ["This sort of step hasn't been checked against measurements. Where 17 saddles from the same search were set against experiments, mostly for small molecules on silicon and metals, r²SCAN+rVV10's energy from the gas was off by 0.38 eV on average (70% of their mean size), and too low in 16. These checks, and any counts of repeated searches, are from calculations in our DFT code, another code. The quickest 26 of 28 steps that were searched afresh in both codes had the same sort of outcome, though in one a search found only a part of the path. Their r²SCAN+rVV10 barriers and other energies differed by a mean 0.018 eV (under 2%), and by at most 0.05 eV but for two reaction energies (0.13 and 0.28 eV), whose searches probably found different products. The other 2 weren't compared.", "In a random 44 steps with a whole barrier, a harder search from another seed moved that by a mean 0.04 eV (3%), and lowered no highest saddle by over 0.05 eV, but in two it found only a barrier 0.3 or 0.5 eV (5 or 48%) higher. Of eight with a partial or stray path, it lowered one by 1.05 eV (75% of those barriers' mean). Of 11 with no barrier, it gave a saddle in one. ", "Energies are electronic ones, extrapolated to no smearing, with no zero-point, thermal or entropy terms and no spin–orbit coupling. They hold for this slab and coverage, and the slab's size wasn't varied for this case."], "reacting_bonds": {"mechanism_searched": "The molecule's F goes to Al. Its H is drawn towards O, but may end elsewhere.", "site_and_mechanism": "over two bonded atoms", "bonds_to_form": ["Al113–F155"], "bonds_to_break": ["F155–H156"], "pairs_that_the_search_drew_together": ["O127–H156"], "bonds_free_to_break_or_stay": ["Al113–O127"]}, "outcome": "The path reached no stable product. The atoms had to be dragged into the product's bonding, and fell out of it when they were let go. Any saddle among the states only leads to an intermediate on the way. But a separate search did find a product that holds, to which no path is given.", "values": [{"quantity": "barrier", "definition": "The path reached no stable product, so the barrier is unknown.", "eV": null}, {"quantity": "adsorption energy", "definition": "The energy of the adsorbed complex less that of the reactants apart. It's negative where the gas binds, before it reacts. Only places near the reacting sites were searched.", "eV": {"r²SCAN+rVV10": -0.92, "HSE06-D3(BJ)": -0.74, "rev-vdW-DF2": -0.74, "RPBE": -0.25}, "agreement": "The slab's 3 methods with dispersion agree on the sign, and span 0.18 eV, or 20% of r²SCAN+rVV10's value. RPBE, without dispersion, has the same sign as r²SCAN+rVV10.", "zero_point_term_to_add_eV": {"r²SCAN+rVV10": 0.07}}, {"quantity": "reaction energy to the lowest product found", "definition": "The same equation's energy, to the lowest product of a separate search over sites and conformers, which a learned potential proposed and DFT relaxed. No path to that product was calculated. Its route or site: over two bonded atoms. In it O92 is bonded to H156, Al79, Al109 and Al72; Al113 is bonded to F155, O120, O127, F139, F150 and F149; F155 is bonded to Al113 and Al142; H156 is bonded to O92. The lowest product also has Al113–F149 and Al113–F150 formed, and O87–Al113, O100–Al113 and F139–Al142 parted, which its energy includes. In the lowest product H156 lies 2.4 Å under Al113, where it may not get directly from the gas.", "eV": {"r²SCAN+rVV10": 0.54, "HSE06-D3(BJ)": 0.93, "rev-vdW-DF2": 0.73, "RPBE": 1.26}, "agreement": "The slab's 3 methods with dispersion agree on the sign, and span 0.39 eV, or 72% of r²SCAN+rVV10's value. RPBE, without dispersion, has the same sign as r²SCAN+rVV10."}], "notes": ["No rate is given, since the barrier or the vibrations that were calculated don't support one."], "states": {"about": "All of these are r²SCAN+rVV10's, unless a key names another method. An atom's number is its place in the cell, and a bonded neighbour is any atom within about 1.3 times the sum of the covalent radii, which at a saddle can be a mere contact. Energies count from the surface before the step, with any arriving gas far away. An imaginary wavenumber is from DFT's curvature along a direction that the optimiser's model gave, so its size is roughly a lower limit. Stiff vibrations are the harmonic ones above 1300 cm⁻¹, of the atoms around the reacting bonds alone. A slab's gap and edges are those of the whole thin slab at its k-points, surface states and underside included, so they aren't the material's own. Where a molecule has no bound empty level, its LUMO is a state of its box. The dipole is the whole cell's, and is positive where its positive end is on top. Bader's charges are from VASP's smooth valence density, in basins that critic2 found, and in tests lay up to 0.23 e from those of our DFT code (about 6% of Si's, and 10% of H's). ", "in_order": [{"state": "the surface before the step", "is": "a minimum", "lengths_Å": {"Al113–O127": 1.78}, "bonded_neighbours_Å": {"Al113": "O127 1.78, O120 1.80, O87 1.88, O92 1.92, O100 1.97, F139 1.89", "O127": "Al145 1.75, Al113 1.78, Al106 1.88"}, "bader_charges_e": {"Al113": 2.51, "O127": -1.64}, "gap_eV": {"r²SCAN+rVV10": 6.53, "HSE06-D3(BJ)": 7.61}, "band_edges_from_the_vacuum_eV": {"r²SCAN+rVV10": {"highest_filled": -10.28, "lowest_empty": -3.75}, "HSE06-D3(BJ)": {"highest_filled": -11.19, "lowest_empty": -3.59}}, "dipole_e_Å": -0.01}, {"state": "the arriving gas", "is": "a molecule of HF", "lengths_Å": {"F155–H156": 0.92}, "stiff_vibrations_per_cm": [4055], "bonded_neighbours_Å": {"F155": "H156 0.92", "H156": "F155 0.92"}, "bader_charges_e": {"F155": -0.77, "H156": 0.77}, "homo_lumo_gap_eV": {"r²SCAN+rVV10": 9.72, "HSE06-D3(BJ)": 10.73}}, {"state": "the adsorbed complex", "is": "a minimum off the path, the lowest that was found with the gas whole, which may lie at another site", "energy_eV": -0.92, "lengths_Å": {"F155–H156": 1.0, "F155–Al145": 1.88, "H156–F152": 1.38}, "stiff_vibrations_per_cm": [2570], "bonded_neighbours_Å": {"Al145": "F150 1.64, F155 1.88, F135 2.39, O122 1.77, O127 1.77", "F152": "Al142 1.69", "F155": "H156 1.00, Al145 1.88", "H156": "F155 1.00"}, "bader_charges_e": {"Al145": 2.51, "F152": -0.81, "F155": -0.83, "H156": 0.8, "sum over the atoms from the gas": -0.03}, "gap_eV": {"r²SCAN+rVV10": 6.47, "HSE06-D3(BJ)": 7.55}, "dipole_e_Å": 0.41, "other_bonds_since_the_reactants": "Al145–F155 formed, and F135–Al145 parted"}, {"state": "the path's start", "is": "a minimum", "energy_eV": -0.55, "lengths_Å": {"Al113–F155": 3.24, "F155–H156": 0.96, "O127–H156": 2.59, "Al113–O127": 1.78}, "other_bonds_since_the_reactants": "Al145–F155 formed"}, {"state": "the saddle", "is": "a saddle", "energy_eV": 0.0, "lengths_Å": {"Al113–F155": 3.23, "F155–H156": 1.11, "O127–H156": 1.28, "Al113–O127": 1.82}, "angles_deg": {"H156–F155–Al113": 36, "O127–Al113–F155": 42}, "imaginary_wavenumber_per_cm": 513, "stiff_vibrations_per_cm": [1892], "bonded_neighbours_Å": {"Al113": "O120 1.81, O127 1.82, O87 1.88, O92 1.91, O100 1.92, F139 1.89", "O127": "Al113 1.82, Al106 1.95, Al145 1.96", "F155": "H156 1.11, Al145 1.84", "H156": "F155 1.11"}, "bader_charges_e": {"Al113": 2.51, "O127": -1.58, "F155": -0.78, "H156": 0.69, "sum over the atoms from the gas": -0.1}, "gap_eV": {"r²SCAN+rVV10": 6.5, "HSE06-D3(BJ)": 7.59}, "dipole_e_Å": 0.03, "other_bonds_since_the_reactants": "Al145–F155 formed"}, {"state": "intermediate 1", "is": "a minimum", "energy_eV": -0.65, "lengths_Å": {"Al113–F155": 3.79, "F155–H156": 1.53, "O127–H156": 0.99, "Al113–O127": 1.75}, "other_bonds_since_the_reactants": "Al145–F155 formed, and O127–Al145 parted"}, {"state": "the path's end", "is": "no minimum, but the point to which the atoms were dragged", "energy_eV": 0.28, "lengths_Å": {"Al113–F155": 2.34, "F155–H156": 2.19, "O127–H156": 0.97, "Al113–O127": 1.91}, "other_bonds_since_the_reactants": "Al145–F155 formed, and F135–Al145 parted"}]}, "structures": {"about": "Positions in Å of the reacting groups and the atoms that hold them, with the vacuum along +z. The minima and saddles are r²SCAN+rVV10's. The slab is periodic in its plane, so two bonded atoms may be printed a cell apart.", "the path's start": "O87 11.15 0.52 12.60; O92 12.86 -1.42 12.62; O100 13.68 0.93 12.64; Al106 10.82 2.15 13.54; Al113 12.47 0.02 13.83; O120 11.39 -1.14 14.68; O127 12.13 1.53 14.72; F139 14.04 -0.56 14.75; Al145 13.42 2.23 15.69; F155 13.00 0.69 16.96; H156 12.08 0.41 17.06", "the saddle": "O87 11.16 0.53 12.63; O92 12.85 -1.41 12.64; O100 13.68 0.94 12.66; Al106 10.79 2.14 13.56; Al113 12.48 0.01 13.86; O120 11.37 -1.11 14.72; O127 12.17 1.54 14.81; F139 14.04 -0.54 14.78; Al145 13.62 2.46 15.75; F155 12.97 1.14 16.85; H156 12.23 1.11 16.02"}, "run_times": ["search for the step's paths with the learned potential PET-MAD and D3(BJ) (156 atoms): 8,916 s on 16 vCPUs (AMD EPYC).", "starts for a second search with the learned potential PET-MAD and D3(BJ) (156 atoms): 424 s on 8 vCPUs (AMD EPYC).", "searches for saddles and their ends with a learned potential, and not DFT (156 atoms): 144 s on one shared H100.", "r²SCAN+rVV10 relaxation in VASP, with the learned potential PET-MAD choosing the steps, 8 runs (154 to 156 atoms): 572 to 1,984 s each on 32 vCPUs (AMD EPYC, Intel Xeon).", "r²SCAN+rVV10 single point in VASP, after a rough start in RPBE, 12 runs (154 to 156 atoms): 240 to 652 s each on 32 vCPUs (AMD EPYC, Intel Xeon).", "r²SCAN+rVV10 relaxation of a molecule in VASP, with the learned potential PET-MAD choosing the steps (2 atoms): 112 s on 8 vCPUs (AMD EPYC).", "r²SCAN+rVV10 single point of a molecule in VASP, after a rough start in RPBE (2 atoms): 94 s on 8 vCPUs (AMD EPYC).", "r²SCAN+rVV10 search for saddles and their ends in VASP, with the learned potential PET-MAD choosing the steps (156 atoms): 46,323 s on 32 vCPUs (Intel Xeon).", "search for the lowest product with the learned potential PET-MAD and D3(BJ) (156 atoms): 611 s on 16 vCPUs (AMD EPYC).", "rev-vdW-DF2 single point in VASP, after a rough start in RPBE, 4 runs (154 to 156 atoms): 265 to 376 s each on 16 vCPUs (AMD EPYC, Intel Xeon).", "RPBE single point in VASP, after a rough start in RPBE, 4 runs (154 to 156 atoms): 252 to 348 s each on 16 vCPUs (AMD EPYC, Intel Xeon).", "HSE06-D3(BJ) single point in VASP, after a rough start in RPBE, 4 runs (154 to 156 atoms): 609 to 1,036 s each on 32 vCPUs (AMD EPYC).", "rev-vdW-DF2 single point of a molecule in VASP, after a rough start in RPBE (2 atoms): 34 s on 8 vCPUs (AMD EPYC).", "RPBE single point of a molecule in VASP, after a rough start in RPBE (2 atoms): 20 s on 8 vCPUs (AMD EPYC).", "HSE06-D3(BJ) single point of a molecule in VASP, after a rough start in RPBE (2 atoms): 30 s on 8 vCPUs (AMD EPYC).", "r²SCAN+rVV10 force constants by finite differences in VASP, 3 runs (154 to 156 atoms): 5,407 to 7,008 s each on 32 vCPUs (AMD EPYC, Intel Xeon).", "r²SCAN+rVV10 force constants by finite differences in VASP (2 atoms): 263 s on 8 vCPUs (AMD EPYC)."]}